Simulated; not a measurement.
{"formula": "Zr3Cr8Al", "space_group": "P1", "property": "plasma frequency and Fermi velocity", "method": {"name": "r²SCAN", "program": "The DFT code and BoltzTraP2 26.3.1", "known_error": "In our tests on 28 metals, its plasma frequencies missed the measured ones by 13% in the median and were mostly too high, most of all in the magnets Fe and FeSn, at 1.7 and 2.6 times the measured."}, "notes": ["BoltzTraP2 interpolated the bands from 5762 irreducible k-points. The sums over the Fermi surface are at 300 K, without spin–orbit coupling. The plasma frequency is Drude's, unscreened. All electrons are taken to have one mean free path λ, which isn't calculated. Correlations that make electrons heavier are left out.", "These are the figures of the magnetic order that is given, and can change much with that order.", "The remaining notes are on the crystal's structure and ground state.", "r²SCAN puts the magnetic metals Cr, Fe and Co too low in energy beside many of their compounds, so one that has been made can seem unstable, most of all where that element is among its competing phases.", "r²SCAN can give a metal moments that are too large, or that the real one lacks, and can choose the wrong order.", "r²SCAN's large moments on Cr made several metals' volumes over 5% too large in our tests."], "caution": "The crystal's structure or ground state is in some doubt; see the notes after the results.", "values": {"plasma_frequency_eV": 1.02, "rms_fermi_velocity_1e5_m_per_s": 0.95, "resistivity_times_mean_free_path_1e-16_ohm_m2": 49.1, "lowest_plasma_frequency_eV": 0.86, "highest_plasma_frequency_eV": 1.18, "resistivity_times_mean_free_path_along_best_axis_1e-16_ohm_m2": 37.9, "resistivity_times_mean_free_path_along_worst_axis_1e-16_ohm_m2": 65.0}, "structure": {"cell": {"a": 5.192, "b": 5.242, "c": 8.29, "alpha": 90.41, "beta": 90.01, "gamma": 119.52}, "sites": [["Zr", "1a", 0, 0, 0], ["Zr", "1a", 0.0063, 0.0075, 0.6221], ["Zr", "1a", 0.6757, 0.3316, 0.4868], ["Cr", "1a", 0.1611, 0.8401, 0.2996], ["Cr", "1a", 0.1798, 0.3213, 0.3075], ["Cr", "1a", 0.3311, 0.6646, 0.55], ["Cr", "1a", 0.3325, 0.6495, 0.0681], ["Cr", "1a", 0.5114, 0.0162, 0.8122], ["Cr", "1a", 0.527, 0.5291, 0.8114], ["Cr", "1a", 0.6819, 0.8195, 0.3085], ["Cr", "1a", 0.9926, 0.5059, 0.8134], ["Al", "1a", 0.6718, 0.3412, 0.118]], "relaxed_in": "r²SCAN", "starting_structure": "a guess, made by putting other elements into another crystal's structure, and relaxing or resizing it with learned potentials"}, "ground_state": {"method": "r²SCAN", "program": "dft", "energy_above_hull_meV_per_atom": 222, "magnetic_order": "antiferromagnetic"}, "notes_on_the_results": {"notes": ["The plasma frequency is 1.18 eV at 8° from the normal to the bc plane, 1.00 at 30° from [011] and 0.86 at 5° from [01−1], with a root mean square of 1.02. On their own k-mesh, these sums have 0.73 states per eV and atom at the Fermi level.", "The resistivity times λ is 37.9 × 10⁻¹⁶ Ω m² at 8° from the normal to the bc plane, 51.8 at 21° from [011] and 65.0 at 5° from [01−1], with a harmonic mean of 49.1.", "The remaining notes are on the crystal's structure and ground state.", "The crystal's relaxation began in space group P3m1 with 12 atoms in the primitive cell, and didn't keep that symmetry.", "A non-collinear magnetic order, of which none was calculated, is likely to be lower."]}, "run_times": {"this_property": ["r²SCAN single point with band energies, 34 runs (24 atoms, 300 k-points, spin-polarised): from 2.7 min (bands at 240 k-points) to 13 min (bands at 293 k-points) on 16 vCPUs, summing to 4.1 h.", "BoltzTraP2, band interpolation and Boltzmann transport, 4 runs (24 atoms, 24 bands): from 5 s (100 irreducible k-points) to 26 s (2,052 irreducible k-points) on 4 vCPUs, summing to 44 s.", "BoltzTraP2, band interpolation and Boltzmann transport (24 atoms, 24 bands, 5,762 irreducible k-points): 88 s on 32 vCPUs (AMD EPYC).", "Together these used 66 vCPU-hours."]}}